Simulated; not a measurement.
{"formula": "ScMoO2", "space_group": "C2/c", "property": "magnetic ordering temperature, exchange couplings and magnons", "method": {"name": "r²SCAN linear response, with a classical Monte Carlo", "program": "Our DFT code and UppASD 6.0.2", "known_error": "On insulators it came within a fifth of the measured ordering temperature for 10 of 16 in our first test, but within a quarter for only 3 of 11 in a second, where it gave 0.5 to 5 times the measured one."}, "notes": ["The spins are turned slightly, with all the electrons free to relax, and the energy is mapped on E = −Σ J e·e over pairs of unit vectors, so a positive J favours parallel spins.", "The response is on a k-mesh of 432 points, with 172 empty bands and a smearing of 0.1 eV.", "The response leaves out the U with which the crystal was relaxed.", "The Curie–Weiss temperature is much rougher than an ordering temperature, and can have the wrong sign where couplings compete.", "The remaining notes are on the crystal's structure and ground state.", "In r²SCAN+U, our DFT code puts Mo₂O₃, of which our lists have no measured sample, 0.2 eV per Mo below a mixture of Mo and MoO₂, with the metal at its fitted energy. VASP, whose U acts on other orbitals, puts it 0.1 eV above. So the energy of a reaction in which trivalent Mo changes its valence is unsure by a few tenths of an eV per Mo, which can bear on the energy above the hull.", "A non-collinear magnetic order, of which none was calculated, may be lower.", "The gap in r²SCAN+U may be too narrow, but a U on Mo or W can also open a gap in a crystal that is really a metal.", "r²SCAN+U can choose the wrong magnetic order, or give one to a crystal that really has none."], "caution": "Some of these results are doubtful; see the notes after them.", "structure": {"cell": {"a": 12.768, "b": 3.187, "c": 5.553, "beta": 98.29}, "sites": [["Sc", "4c", 0.25, 0.25, 0], ["Mo", "4e", 0, 0.2039, 0.25], ["O", "8f", 0.1681, 0.2461, 0.3057]], "relaxed_in": "r²SCAN+U (U = 2.7 eV on Mo)", "starting_structure": "a calculated one from the Alexandria database"}, "values": {"neel_temperature_K": null}, "ground_state": {"method": "r²SCAN+U", "program": "our DFT code", "energy_above_hull_meV_per_atom": 277, "magnetic_order": "antiferromagnetic"}, "notes_on_the_results": {"notes": ["Since this calculation closes the gap, none of the figures below is given as a value.", "In this calculation it is a metal, although the ground state has a gap, so what follows are a metal's couplings and may be far from the insulator's. Its spins are Mo 3.17 μB, with what they induce around them.", "The chief couplings in meV, each with the first atom's number of such neighbours and how their spins lie: Mo–Mo −137.4 (2 at 3.07 Å, opposed), −83.0 (2 at 3.19 Å, opposed), −30.8 (2 at 3.36 Å, parallel), +10.2 (2 at 5.28 Å, parallel), +18.7 (2 at 5.55 Å, parallel), +6.3 (4 at 6.40 Å, opposed), +4.1 (2 at 6.58 Å, parallel), +1.9 (3 at 6.58 Å, opposed), +0.1 (1 at 6.58 Å, parallel).", "All of one atom's couplings add up to: Mo +432 meV. In such a sum each counts as positive where it favours this order. The model fades them out between 7 and 14 Å, and each sum is of the faded ones, though the chief couplings are given whole. In the model, parallel spins lie 421 meV per spin above this order, with the structure held.", "This order isn't quite stable in the model, but cooling it in UppASD finds nothing that is lower by a thousandth of its energy.", "In a classical Monte Carlo (UppASD) it orders at 658 K, against 1670 K in mean field. In one direction its order has next to no stiffness, since its layers or chains are hardly coupled or since couplings cancel, and a lone layer or chain of such spins never quite orders. So the Monte Carlo's figure is only an estimate: the temperature at which the order spreads across the finite sample that was simulated, or across one of its layers. Whether and where the real crystal orders would depend on its anisotropy and on quantum fluctuations, which are left out. The Curie–Weiss temperature is −1590 K.", "Magnons, by UppASD's linear spin-wave theory without anisotropy: their band is 314 meV wide, and long waves travel at 88 km/s in the fastest direction. The long waves' speed in the slowest direction couldn't be settled. The higher magnons would be broadened by the electrons' spin flips.", "The remaining notes are on the crystal's structure and ground state.", "The crystal's relaxation began in space group R-3m with 4 atoms in the primitive cell, and didn't keep that symmetry.", "The lowest calculated mixture of competing phases rests on the fitted energy of Mo, with which that metal's compounds are usually off by 0.1 eV for each of its atoms, and seldom by over 0.3. Alloys and other metal-rich compounds of Mo are left out in r²SCAN+U, and one of them might lower the mixture.", "A U works against bonds between atoms of Mo or W, and favours moments in their place: in our tests with r²SCAN, it removed the pairs of MoO₂'s measured structure, and took the real La₂Mo₂O₇ from 9 to 67 meV per atom above the hull. Here such atoms have moments and lie near enough to bond, so those moments, the structure and any gap may be false, and the crystal may seem more stable than it is."]}, "run_times": {"this_property": ["Our DFT code, r²SCAN single point (16 atoms, 75 k-points, spin-polarised, light settings): 8 s on 16 vCPUs (AMD EPYC).", "Our DFT code, r²SCAN single point with exchange couplings (16 atoms, 432 k-points, spin-polarised): 60 min on 32 vCPUs (AMD EPYC).", "UppASD, classical Heisenberg Monte Carlo temperature scan with the model's ground state and spin waves (4 spins and 400 couplings per cell, supercells of some thousands of spins): 31 s on 16 vCPUs (Intel Xeon).", "Together these used 32 vCPU-hours."]}}